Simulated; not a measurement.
{"formula": "Sr2Sn3Ge", "space_group": "Imm2", "property": "relaxed structure and formation energy", "method": {"name": "r²SCAN", "program": "dft", "known_error": "On alloys and other crystals with few anions or none in our tests, it missed measured formation enthalpies by 0.05 eV per atom and volumes by 1.5% on average. Its competing phases and elements may have used any of our builds. Put on one zero, their energies agreed within 0.13 meV per atom in nine of ten, but about one magnetic run in fifty ended in another state."}, "notes": ["The values with spin–orbit coupling rest on a further run, with no atom moved. All the others leave it out.", "The hull is built from a list of measured and predicted phases of these elements, in the same method. Most of those were relaxed by a learned potential and then loosely by DFT, which in a few left the potential's cell as it was.", "The states at the Fermi level are averaged over about 0.1 eV.", "A label such as Sn1 counts that element's sites, in the structure's order.", "The formation energy is relative to fcc Sr (ferromagnetic in r²SCAN, unlike the real metal; the moments lower that metal by about 8 meV per Sr atom), grey Sn and diamond Ge.", "Our list of phases has no other structure of this formula, so none was compared.", "r²SCAN puts grey tin, the reference for Sn, about 0.1 eV per atom too far below white tin, the metal (against the real difference in Mehl et al., arXiv:2010.07168). So a metal's formation energy can be about 0.1 eV too high for each Sn atom, as our fit to measured intermetallics also finds, with a wide scatter. That changes its energy above the hull only where elemental Sn is a competing phase."], "values": {"formation_energy_eV_per_atom": -0.476, "energy_above_hull_meV_per_atom": 119, "cohesive_energy_eV_per_atom": 3.35, "band_gap_eV": 0.0, "states_at_fermi_level_per_eV_per_atom": 0.35, "unenhanced_sommerfeld_coefficient_mJ_per_K2_per_mol_of_atoms": 0.83, "density_g_per_cm3": 5.29, "volume_Å3_per_atom": 31.62, "magnetic_order": "none", "formation_energy_with_spin_orbit_eV_per_atom": -0.478, "band_gap_with_spin_orbit_eV": 0.0, "states_at_fermi_level_with_spin_orbit_per_eV_per_atom": 0.35, "dimensions_of_bonding": 3, "is_polar": true, "nearest_neighbours_Å": {"Sn–Ge": 2.72, "Sn–Sn": 2.84, "Sr–Ge": 3.48}, "neighbours": {"Sr": "3 Ge (2 at 3.48 and 1 at 4.00 Å) and 9 Sn at 3.51 to 3.97 Å", "Sn1": "2 Ge at 2.72 Å (109° apart), 1 Sn at 3.03 Å and 6 Sr (4 at 3.63 and 2 at 3.74 Å)", "Sn2": "3 Sn (2 at 2.84 and 1 at 3.03 Å) and 6 Sr (4 at 3.51 and 2 at 3.97 Å)", "Sn3": "1 Ge at 2.80 Å, 2 Sn at 2.84 Å and 6 Sr (4 at 3.51 and 2 at 3.93 Å)", "Ge": "3 Sn (2 at 2.72 and 1 at 2.80 Å) and 6 Sr (4 at 3.48 and 2 at 4.00 Å)"}, "lowest_mixture_of_other_formulas": [{"formula": "SrSn2", "space_group": "P6_3mc", "share_of_atoms": 0.75, "formation_energy_eV_per_atom": -0.604, "structure_is_by_analogy": true}, {"formula": "SrGe2", "space_group": "P-3m1", "share_of_atoms": 0.25, "formation_energy_eV_per_atom": -0.572, "structure_is_from": "the Materials Project"}], "energy_above_that_mixture_meV_per_atom": 119}, "structure": {"cell": {"a": 4.422, "b": 9.331, "c": 9.198}, "sites": [["Sr", "4d", 0, 0.2478, 0], ["Sn", "2a", 0, 0, 0.3198], ["Sn", "2a", 0, 0, 0.6496], ["Sn", "2b", 0, 0.5, 0.3429], ["Ge", "2b", 0, 0.5, 0.6478]], "relaxed_in": "r²SCAN", "before_relaxation": {"source": "a calculated one from the Alexandria database", "space_group": "Cm", "cell": {"a": 13.003, "b": 4.503, "c": 9.216, "beta": 134.8}, "sites": [["Sr", "2a", 0, 0, 0], ["Sr", "2a", 0.4954, 0, 0.4538], ["Sn", "2a", 0.2291, 0, 0.8877], ["Sn", "2a", 0.2601, 0, 0.5905], ["Sn", "2a", 0.7628, 0, 0.3988], ["Ge", "2a", 0.741, 0, 0.0697]]}}, "notes_on_the_results": {"notes": ["DFT reaches this structure both by itself and after a learned potential has taken the relaxation's first steps. No distortion of lower symmetry was looked for, except any that an order of spins or orbitals brings, so the crystal may be unstable against one.", "The crystal's relaxation began in space group Cm with 6 atoms in the primitive cell, and ended within 0.03 Å of the higher symmetry of space group Imm2.", "No moments survive from a start with parallel spins."]}, "run_times": {"relaxation_and_ground_state": ["The learned potential PET-MAD, first guess at the structure, which DFT may not use (6 atoms): 12 s on 4 vCPUs (Intel Xeon).", "r²SCAN single point, 4 runs (6 atoms): from 15 s (45 k-points, spin-polarised) to 33 s (160 k-points, spin-polarised, light settings) on 4 vCPUs (Intel Xeon), summing to 79 s.", "r²SCAN relaxation, 2 runs (6 atoms, 7 steps): 14 s (192 k-points) and 52 s (540 k-points) on 16 vCPUs.", "r²SCAN relaxation (6 atoms, 81 k-points, 5 steps): 23 s on 4 vCPUs (Intel Xeon).", "r²SCAN single point with band energies (6 atoms, 270 k-points, bands at 309 k-points): 19 s on 16 vCPUs (Intel Xeon).", "r²SCAN single point with density of states (6 atoms, 144 k-points, 1,152-point k-mesh for the density of states): 16 s on 16 vCPUs (AMD EPYC).", "r²SCAN+SOC single point with density of states (6 atoms, 144 k-points, 1,152-point k-mesh for the density of states): 64 s on 16 vCPUs (Intel Xeon).", "Together these used 52 vCPU-minutes."]}}